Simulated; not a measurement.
{"formula": "Ba2MgHfS5", "space_group": "Cmc2_1", "property": "dielectric response", "method": {"name": "r²SCAN perturbation theory for the field, and r²SCAN+rVV10 finite displacements for the vibrations, at 0 K", "program": "dft"}, "notes": ["The indices and the reflectance, at normal incidence, hold well below the gap and above the vibrations, and the polarisability is by Clausius and Mossotti's relation. A single permittivity is a mean over directions, and the single index and the reflectance follow from the mean electronic permittivity. The principal indices are listed lowest first, and the birefringence is their spread.", "Tensors have x along a and y in the plane of a and b, and a Born tensor is that of the atom at its site's listed position, with a row for each direction of the field. An element's sites are numbered in the structure's order.", "The listed frequencies are harmonic, at Γ and transverse, with each degenerate set given once. Stability away from Γ wasn't calculated.", "The static permittivity is for a cell that keeps its shape, so it leaves out any part from a piezoelectric strain.", "The values leave out spin–orbit coupling.", "The remaining notes are on the crystal's structure and ground state.", "The gap in r²SCAN+rVV10 is typically 20 to 30% too narrow, by our tests."], "values": {"static_permittivity": 24.4, "electronic_permittivity": 5.41, "ionic_permittivity": 19.0, "refractive_index": 2.33, "principal_refractive_indices": [2.207, 2.349, 2.416], "birefringence": 0.209, "reflectance_below_the_gap": 0.159, "electronic_polarisability_Å3_per_formula_unit": 32.2, "static_permittivity_tensor": [[46.7, 0, 0], [0, 13.5, 0], [0, 0, 12.9]], "electronic_permittivity_tensor": [[5.83, 0, 0], [0, 5.52, 0], [0, 0, 4.87]], "born_charges_e": [{"site": "Ba1", "mean": 2.81, "tensor": [[2.45, 0, 0], [0, 3.18, 0.62], [0, 0.48, 2.8]]}, {"site": "Ba2", "mean": 2.68, "tensor": [[2.53, 0, 0], [0, 2.61, -0.35], [0, -0.18, 2.9]]}, {"site": "Mg", "mean": 1.85, "tensor": [[1.8, 0, 0], [0, 2.01, 0.51], [0, 0.4, 1.73]]}, {"site": "Hf", "mean": 4.86, "tensor": [[6.88, 0, 0], [0, 4.78, 0.28], [0, 0.16, 2.92]]}, {"site": "S1", "mean": -2.21, "tensor": [[-1.95, 0, 0], [0, -3.1, -0.15], [0, -0.07, -1.58]]}, {"site": "S2", "mean": -2.62, "tensor": [[-4.0, 0, 0], [0, -1.41, 0.06], [0, -0.02, -2.44]]}, {"site": "S3", "mean": -2.51, "tensor": [[-3.55, 0, 0], [0, -1.72, -0.11], [0, -0.11, -2.26]]}, {"site": "S4", "mean": -2.45, "tensor": [[-1.86, 0, 0], [0, -3.4, -0.05], [0, -0.16, -2.09]]}, {"site": "S5", "mean": -2.41, "tensor": [[-2.31, 0, 0], [0, -2.94, 0.03], [0, 0.07, -1.97]]}], "infrared_active_frequencies_cm-1": [46, 48, 55, 59, 71, 74, 85, 94, 100, 101, 103, 107, 111, 130, 130, 155, 159, 163, 186, 189, 197, 201, 206, 211, 213, 220, 223, 237, 239, 247, 252, 261, 271, 281, 282, 291, 296, 329, 330, 384, 406, 428], "permittivity_that_each_adds": [7.49, 0.54, 0.12, 0.01, 0.19, 0.08, 0.9, 0.36, 3.22, 0.8, 0.05, 0.0, 0.03, 0.1, 0.0, 1.21, 0.0, 0.01, 0.0, 0.27, 0.21, 0.35, 0.57, 0.11, 0.53, 1.01, 0.12, 0.05, 0.07, 0.11, 0.06, 0.02, 0.02, 0.02, 0.1, 0.01, 0.0, 0.01, 0.02, 0.1, 0.11, 0.02], "other_optical_frequencies_cm-1": [36, 58, 79, 101, 161, 186, 204, 221, 383], "highest_polar_longitudinal_frequency_cm-1": 432}, "structure": {"cell": {"a": 3.996, "b": 17.667, "c": 12.826}, "sites": [["Ba", "4a", 0, 0.1072, 0], ["Ba", "4a", 0, 0.1305, 0.3771], ["Mg", "4a", 0, 0.4444, 0.2342], ["Hf", "4a", 0, 0.2119, 0.6662], ["S", "4a", 0, 0.0661, 0.6308], ["S", "4a", 0, 0.2826, 0.0362], ["S", "4a", 0, 0.3067, 0.2998], ["S", "4a", 0, 0.3502, 0.6836], ["S", "4a", 0, 0.5017, 0.4003]], "relaxed_in": "r²SCAN+rVV10", "starting_structure": "a calculated one from the Alexandria database"}, "ground_state": {"method": "r²SCAN+rVV10", "program": "dft", "energy_above_hull_meV_per_atom": 55, "magnetic_order": "none"}, "notes_on_the_results": {"notes": ["Of the 19.0 that the ions add to the mean permittivity, 7.49 comes from the vibration at 46 cm⁻¹ (kinetic energy 70% Hf and 25% Ba) and 3.22 from that at 100 cm⁻¹ (53% S, 28% Ba and 17% Mg). The polar vibrations' mean frequency, weighted by what each adds and taken over inverse squares, is 64 cm⁻¹.", "The lowest optical vibration's kinetic energy is 93% Hf, and the highest one's 66% Mg and 33% S."], "on_the_method": {"known_error": "In our tests against measurements, in r²SCAN, electronic permittivities over 5, in transition metals' compounds, were typically 16% too high (12 crystals), and static ones from 20 to 40 were 16% off (20, mostly measured at room temperature)."}}, "run_times": {"this_property": ["r²SCAN+rVV10 finite-difference Γ-point phonons with their ground state (18 atoms, 40 k-points): 4.3 min on 16 vCPUs (Intel Xeon).", "r²SCAN DFPT permittivity and Born charges with their ground state (18 atoms, 40 k-points, further k-points of its own for the field's response): 2.3 min on 16 vCPUs (Intel Xeon).", "Together these used 1.8 vCPU-hours."]}}